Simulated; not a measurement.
{"property": "core-level binding energies and their shifts (XPS)", "surface": "Ru(0001), with a quarter layer of O in hcp hollows (2×2)", "species": "XeF2 (xenon difluoride), after a reaction on the surface. It is split into Xe (bonded to the surface's Ru) and 2 × F (bonded to the surface's Ru). Within the adsorbate 2 Xe–F bonds opened.", "structure_from": "r²SCAN+rVV10 in our DFT code relaxed it, after a search with a learned potential. That search was for the whole adsorbate and met this product on the way, so other products may lie lower, and the barrier to it wasn't calculated. In that functional it lies at -5.49 eV from the clean slab and the free adsorbate.", "series": ["Core levels of the products of the adsorption of fluorinating gases on Ru(0001), with a quarter layer of O in hcp hollows (2×2), changing the gas", "Core levels of the products of the adsorption of XeF2 on metals with adsorbed O, changing the metal, with its usual cover of O", "Core levels of the products of the adsorption of XeF2 on the metals, nitrides and oxides that meet in selective deposition, changing the surface", "Core levels of the products of the adsorption of XeF2 on Ru(0001), changing how the surface is ended"], "slab": "The slab was cut from the bulk crystal, with 4 atomic layers. The lowest 2 are held at the bulk's places. Here its cell has 64 Ru, 4 O, Xe and 2 F in all, on 1.01 nm², which makes 0.99 of the added species per nm².", "definition": "A binding energy is the energy that takes one electron out of that atom's core shell, with the other electrons relaxed and the nuclei held, as in the main line of an X-ray photoelectron spectrum (XPS). It counts from the Fermi level. For a shift from a gas, the clean face's work function is added. A shift is this line less the other, so that a positive one is a higher binding energy. Its initial-state part is the change in the depth of the shell's Kohn–Sham level without a hole, and its final-state part is the rest, which is negative where the hole is better screened. Satellites, multiplets and vibrations are left out.", "method": "Plane-wave PAW DFT in VASP 6.6.1, in r²SCAN, RPBE and PBEsol, all on that one structure, with a cutoff of 450 eV, real-space projectors, Gaussian smearing of 0.15 eV, a shifted 3×3 mesh, and the Coulomb kernel cut off across the vacuum. The PAW files are Ru, O, Xe_GW and F. Each energy is the difference of two self-consistent total energies, with and without the hole (ΔSCF). The hole is spherical and has no spin, and the rest of the core is frozen. The runs have no spin. The electron goes to the Fermi level. Our own classical correction, for a charge and its mirror image with the calculated dipole, takes out the repulsion of the hole's periodic images. Charges are Bader's, from critic2, and count the hole's own. They're only a rough guide to a shift, since a hole makes its atom's basin swell, and the border between two atoms of one element moves easily. So a species' gain of Bader electrons overstates what the hole draws from the slab, most of all where its atom is bonded to the surface. A bond here is a distance within about 0.4 Å of the sum of two covalent radii.", "scale": "The calculation gives only differences, so each functional is made to match one measured line of each element, which no shift depends on: Xe 3d5/2 at 676.7 eV in Xe gas (as given by Schippers et al., 2014); F 1s at 694.31 eV in HF gas (as given by Beach, 1985); Ru 3d5/2 at 280 eV from the Fermi level in ruthenium (as given by the X-Ray Data Booklet).", "known_errors": "Our lab check was on faces of metals, clean and with atoms or small molecules. r²SCAN missed 19 measured shifts of the substrate's own top atoms by 0.07 eV on average, or 20% of their mean size (RPBE by 0.06 eV and PBEsol by 0.06 eV), and by 0.1 at most, and had the right sign in 15 of the 15 of 0.2 eV or more. It missed 34 binding energies by 0.20 eV on average, or 0.05% (RPBE by 0.26 eV and PBEsol by 0.27 eV), and by 0.7 at most. In a change of those from one species or surface to another it missed by 0.29 eV, or 23% of the changes' mean size. That met our own marks. It had no case like this one, with such a species on this sort of substrate, so these values' errors may be larger. On the molecules by which we chose the PAW files, r²SCAN's shifts differed on average from those of all-electron PySCF, whose whole core relaxes, by 0.04 eV for Xe (1%; 2 molecules; 0.05 eV in the final-state part alone), 0.03 eV for F (3%; 8 molecules; 0.01 eV in the final-state part alone) and 0.34 eV for Ru (5%; 3 molecules; 0.07 eV in the final-state part alone). In tests on Al, Cu or Ru, a line moved by 0.02 eV on average and 0.07 at most with the holes twice as far apart, at the same coverage (6 holes, in PBEsol); by 0.01 eV on average and 0.02 at most with a finer k-mesh (6 holes, in PBEsol); by 0.04 eV on average and 0.14 at most with a cutoff of 600 eV and exact projectors (6 holes, in r²SCAN). At the top of a tall species the holes' distance moved one by 0.11 eV. No thicker slab of a metal was tested. No shift of a surface species from a free molecule was checked against measurements, and such a one also has the error of the face's vacuum level. The lines are for this coverage, and include the field of the species in the other cells. In three PBEsol tests outside metals, a quarter of the coverage moved a line by 0.14 to 0.37 eV, or 14 to 27% of the species' change to the vacuum level. A line also depends on its structure: bonds 0.02 Å shorter moved one molecule's Hf 4f by 0.22 eV.", "substrate": {"about": "Its own lines are of a hole in a supercell of 96 atoms of the bulk crystal, at the slab's calculated lattice. The scales' crystals have lattices of their own, so even a pure metal's line can differ a little from the one that sets its scale.", "binding_energy_eV": {"Ru 3d5/2": {"r²SCAN": 279.99, "RPBE": 280.0, "PBEsol": 279.99}}, "clean_face's_work_function_eV": {"r²SCAN": 5.21, "RPBE": 5.02, "PBEsol": 5.3}, "work_function_with_the_species_in_r²SCAN_eV": 5.43}, "lines": [{"line": "Xe 3d5/2", "atom": "Xe1", "which_is": "Xe, bonded to Ru of the surface", "atoms_like_it_with_itself": 1, "bond_lengths_ang": {"surface Ru": [2.96]}, "height_over_the_clean_face's_outermost_heavy_atom_ang": 1.8, "binding_energy_eV": {"r²SCAN": 669.95, "RPBE": 670.0, "PBEsol": 669.86}, "shifts": [{"from": "free XeF2's Xe bonded to 2 F", "eV": {"r²SCAN": -4.45, "RPBE": -4.45, "PBEsol": -4.32}, "initial-state_part_in_r²SCAN_eV": -2.02, "final-state_part_in_r²SCAN_eV": -2.43}], "in_r²SCAN": {"bader_charge_without_and_with_the_hole_e": [0.1, 0.83], "species'_gain_of_bader_electrons_with_the_hole": 0.33, "correction_for_the_hole's_images_already_included_eV": -0.1}}, {"line": "F 1s", "atom": "F2", "which_is": "F, bonded to Ru of the surface", "atoms_like_it_with_itself": 2, "bond_lengths_ang": {"surface Ru": [1.92]}, "height_over_the_clean_face's_outermost_heavy_atom_ang": 0.7, "binding_energy_eV": {"r²SCAN": 682.0, "RPBE": 682.11, "PBEsol": 682.19}, "shifts": [{"from": "free XeF2's F bonded to Xe", "eV": {"r²SCAN": -4.13, "RPBE": -4.14, "PBEsol": -3.97}, "initial-state_part_in_r²SCAN_eV": -0.98, "final-state_part_in_r²SCAN_eV": -3.15}], "in_r²SCAN": {"bader_charge_without_and_with_the_hole_e": [-0.6, 0.0], "species'_gain_of_bader_electrons_with_the_hole": 0.42, "correction_for_the_hole's_images_already_included_eV": -0.01}}, {"line": "Ru 3d5/2", "atom": "Ru3", "which_is": "surface Ru bonded to 9 Ru, and to F of the species", "atoms_like_it_with_itself": 2, "bond_lengths_ang": {"Ru": "2.57 to 2.72", "species F": [1.92]}, "height_over_the_clean_face's_outermost_heavy_atom_ang": -1.2, "binding_energy_eV": {"r²SCAN": 280.05, "RPBE": 280.06, "PBEsol": 280.08}, "shifts": [{"from": "the substrate's own line", "eV": {"r²SCAN": 0.05, "RPBE": 0.06, "PBEsol": 0.09}, "initial-state_part_in_r²SCAN_eV": 0.13, "final-state_part_in_r²SCAN_eV": -0.08}], "in_r²SCAN": {"bader_charge_without_and_with_the_hole_e": [0.33, 0.0], "correction_for_the_hole's_images_already_included_eV": 0.0}}, {"line": "Ru 3d5/2", "atom": "Ru4", "which_is": "surface Ru bonded to 9 Ru, and to Xe of the species", "atoms_like_it_with_itself": 1, "bond_lengths_ang": {"Ru": "2.57 to 2.71", "species Xe": [2.96]}, "height_over_the_clean_face's_outermost_heavy_atom_ang": -1.2, "binding_energy_eV": {"r²SCAN": 279.56, "RPBE": 279.59, "PBEsol": 279.62}, "shifts": [{"from": "the substrate's own line", "eV": {"r²SCAN": -0.44, "RPBE": -0.41, "PBEsol": -0.37}, "initial-state_part_in_r²SCAN_eV": -0.4, "final-state_part_in_r²SCAN_eV": -0.04}], "in_r²SCAN": {"bader_charge_without_and_with_the_hole_e": [0.02, -0.26], "correction_for_the_hole's_images_already_included_eV": 0.0}}], "agreement_of_the_functionals": {"shifts_whose_sign_they_agree_on": 3, "shifts_whose_sign_they_disagree_on": 0, "other_shifts_within_0.1_eV_of_zero_in_one_or_more": 1, "their_mean_span": "0.10 eV, or 5% of the shifts' mean size"}, "clean_face's_top_atoms'_binding_energies_in_r²SCAN_eV": ["Ru bonded to O and 9 Ru, 1.1 Å deep: 280.10", "Ru bonded to 9 Ru, 1.2 Å deep: 279.49", "Ru bonded to 12 Ru, 3.2 Å deep: 280.20"], "structure": {"about": "In Å, with z along the outward normal. The atoms with lines are numbered, and the rest of the species and the slab's nearest atoms follow.", "cell_ang": [[10.788, 0.0, 0.0], [-5.394, 9.343, 0.0], [0.0, 0.0, 20.0]], "atoms": ["Xe1 0.00 0.00 0.00", "F2 -2.69 -4.65 -1.04", "Ru3 -2.69 -4.65 -2.97", "Ru4 0.00 0.01 -2.96", "F -5.38 0.02 -1.04", "Ru -5.39 0.02 -2.97", "Ru 1.37 0.80 -4.99", "Ru -2.69 -6.23 -5.00", "Ru -4.06 -3.87 -5.00", "Ru -1.33 -3.87 -5.00", "Ru 0.01 -1.57 -4.99", "Ru -1.37 0.81 -4.99", "Ru -1.26 -2.37 -2.92", "Ru -2.69 0.11 -2.93", "Ru 2.69 0.10 -2.93", "Ru 1.43 2.30 -2.92", "Ru -4.13 -2.37 -2.92", "Ru -1.43 -7.04 -2.92", "Ru 0.02 -4.56 -2.92", "Ru 1.28 -2.37 -2.92", "Ru -1.43 2.32 -2.92", "Ru -5.41 -4.57 -2.92", "O -2.69 -1.55 -1.82", "O -5.39 3.13 -1.81", "O -8.08 -1.54 -1.80", "O 0.01 3.13 -1.80", "Ru -3.95 2.31 -2.92", "Ru -6.66 -2.38 -2.92"]}, "run_times": ["the ground state of a slab in VASP, in PBEsol and then RPBE and then r²SCAN (71 atoms): 1,571 s on 16 vCPUs (Intel Xeon).", "a core hole of a slab in VASP, in PBEsol and then RPBE and then r²SCAN, 4 runs (71 atoms): 966 to 2,006 s each on 16 vCPUs (AMD EPYC, Intel Xeon)."]}